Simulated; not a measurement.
{"material": "Mn₅Ge₃ on 3C-SiC(110)", "family": "contacts to silicon carbide", "design": {"semiconductor": "3C-SiC", "face": "(110)", "contact": "Mn5Ge3"}, "method": "Our DFT code. The contact is strained by up to 7% to fit the semiconductor's face, in up to eight orientations. For each, the learned potential PET-MAD searches where the two crystals end and how their outer atoms lie. Cells are ranked by its interface energy plus its energy for straining 1 nm of the contact. The lowest four, of those within 0.4 J/m² of the lowest, are relaxed in r²SCAN with PAW at 480 eV. Each alternates semiconductor and contact, with no vacuum and two interfaces, which are searched separately. Unless the face is polar, its barrier is the mean of the two. The electrostatic potential in the semiconductor's middle places the bulk's HSE06 band edges against r²SCAN's Fermi level, and the result is the mean over the cells. A cell's k-mesh is shifted to leave out the zone's centre and its other high-symmetry points, so that r²SCAN's narrow gap holds the Fermi level back less. VASP supplied the edges' small steps from the k-mesh to the true extrema, and the valence edge's rise by spin–orbit coupling.", "check_against_measurements": {"summary": "This method failed its comparison with measurements on such contacts. Against 8 published barriers of cleanly laid or reacted contacts on bare 6H-SiC, it was 0.39 eV off (root mean square), and 0.18 eV too high on average. Seven more, on oxygen-covered 3C-SiC, were 0.71 eV too low. Over all 15, the difference between two contacts was 0.51 eV off, which is worse than the 0.41 eV of predicting none, and had the right sign in only 12 of 23 pairs that differ by 0.2 eV or more. Most compounds, and interface energies, are unchecked. The calculated gaps are 0.11 to 0.14 eV under the measured ones in Hara's thesis (Kyoto University). So these values are this method's, and aren't known to be a real contact's.", "properties": {}}, "no_result": "1 of its 1 cells gave no result, as their electrons didn't reach self-consistency, their distances or energies were impossible, or their runs were lost.", "run_times": ["structure search with the learned potential PET-MAD (120 atoms): 874 s on 16 vCPUs (AMD EPYC)."]}